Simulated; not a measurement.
{"material": "amorphous SiO₂/largely crystalline HfO₂ with an oxide layer of 50% La and 50% Li", "family": "dipole layers between amorphous silica and largely crystalline hafnia", "design": {"dopant": "La", "codopant": "Li", "share": 50}, "added_cations_1e14_per_cm2": {"La": 3.63, "Li": 3.63}, "method": "Learned potentials made this structure. NEP89 quenched the two films, and PET-MAD relaxed them, and then, with every mass set to 25 u, melted the middle of the stack at 5000 K, held it at 3200 K for 4.5 ps, cooled it to 1400 K in 9 ps and then to 100 K, and relaxed it. r²SCAN at 500 eV (PAW, Γ point, dipole correction) then relaxed it for up to 12 steps, towards 0.12 eV/Å. Atoms tagged 0 stayed where the potentials put them, and those tagged 2 moved as one body. The undoped stacks' and crystalline oxides' values were calculated beforehand in the DFT code, with the same PAW files. A threshold shift is the vacuum step of a blank, which is the same stack with a layer of HfO₂, less this stack's.", "check_against_measurements": "This method missed its check: for six elements, differences between mean shifts were 0.32 V off, where 0.25 was allowed and predicting no change gives 0.44. That supports a large change's direction, and not its size. The other quantities are unchecked. No measured shift was compared for Li.", "limits": "There is no silicon channel, gate metal or fixed charge, and the layer was put at the interface by hand. The potentials have no explicit long-range electrostatics. PET-MAD's energies favour large dipoles more than r²SCAN's do, so it probably exaggerates differences between layers. The slab's free faces can set its gap. The melt's height is fixed by an assumed volume for each oxide, which the added thickness mostly repeats.", "note": "This is one small glass. Its step scatters from glass to glass by 0.6 to 1.2 V, depending on the layer, so only the mean of many is a prediction. A state's shares are as the DFT code divides it among the atoms, and another division would give other shares.", "zero_of_the_shifts": "The blank only adds HfO₂ to HfO₂, which should shift nothing, yet its vacuum step lies 0.26 ± 0.05 V from that of the stack with no layer, for an unknown cause. So the zero of these shifts is unsure by about that much, and those from the blank were mostly more negative than the measured ones.", "threshold_shift_of_all_cells_V": {"mean": -0.989, "standard_error": 0.079, "cells": 128, "mean_from_the_stack_with_no_layer": -0.724}, "r2SCAN": {"vacuum_step_hafnia_less_silica_eV": -0.585, "slab_gap_eV": 4.11, "highest_filled_state_shares": {"O": 0.89, "Si": 0.01, "Hf": 0.01, "Li": 0.0, "La": 0.08}, "lowest_empty_state_shares": {"O": 0.4, "Si": 0.0, "Hf": 0.6, "Li": 0.0, "La": 0.0}, "threshold_shift_V": -0.833, "largest_force_left_eV_per_angstrom": 0.367, "dopants": {"La": {"effective_coordination_number": 5.12, "oxygen_bond_angstrom": 2.414, "share_of_its_oxygens_on_Si": 0.69, "share_of_its_oxygens_on_Hf": 0.31}, "Li": {"effective_coordination_number": 3.24, "oxygen_bond_angstrom": 1.936, "share_of_its_oxygens_on_Si": 0.77, "share_of_its_oxygens_on_Hf": 0.31}}, "Si_O_Si_bridges": 40, "oxygens_on_one_Si": 16, "O_O_bonds": 0}, "structure_from_the_learned_potentials": {"cell_angstrom": [10.5, 10.5, 29.0], "elements": "O O O O O O Si O O O O O Si Si O O Si O O Si O O Si Si O O O Si O Si Si O O O O O Si O O O Si O O Si Si Si O Si Si Si Si Si O O Si Si O O O O O Si O O Si O O O O O O O Hf O Hf Hf O Hf Hf Hf O Hf O O O O O O O Hf Hf O Hf Hf O O O O Hf O O O Hf O O O O Hf O O O O O Hf O O O Hf Hf Hf O Hf O O O Hf Hf O O O O O O O O O O Hf Hf O O O Hf O O O O O Li La Li O La O O La Li La O Li", "tags": "1101110100001111010000111111010101100110101000101111100111111001100000012111212122221221212121112122112121121112211121111222212211221222212111221111111111111111", "positions_angstrom": [[8.883, 4.567, 10.813], [1.101, 9.377, 14.388], [5.738, 10.232, 6.526], [4.082, 3.737, 12.571], [2.278, 0.63, 12.841], [4.668, 2.373, 10.132], [6.43, 6.566, 7.755], [10.16, 0.576, 12.852], [1.25, 0.537, 7.64], [0.655, 1.933, 5.519], [3.642, 8.702, 6.965], [6.142, 5.999, 9.276], [3.628, 2.805, 16.624], [4.761, 6.285, 10.117], [10.062, 1.312, 9.304], [4.762, 6.997, 14.098], [0.728, 7.141, 8.156], [2.2, 1.804, 9.722], [9.621, 7.134, 5.609], [8.644, 1.46, 8.494], [10.139, 5.967, 7.913], [3.02, 0.403, 5.846], [4.773, 3.653, 11.118], [7.887, 9.829, 14.862], [7.976, 6.318, 13.123], [8.391, 2.42, 12.22], [9.186, 7.808, 11.345], [9.33, 3.936, 15.243], [0.461, 9.756, 5.414], [5.079, 7.878, 12.802], [0.999, 1.764, 8.676], [4.094, 4.835, 10.21], [2.16, 6.698, 7.503], [0.74, 7.301, 9.775], [6.385, 3.757, 11.397], [4.944, 6.432, 7.04], [1.363, 0.512, 6.023], [7.801, 2.428, 9.523], [6.604, 8.418, 12.417], [7.773, 0.113, 8.268], [3.704, 1.159, 9.759], [8.379, 9.39, 6.097], [5.218, 5.374, 16.186], [7.14, 9.61, 7.154], [4.124, 10.233, 6.904], [3.674, 7.267, 7.675], [4.844, 1.068, 13.377], [10.28, 2.947, 6.504], [0.383, 7.664, 11.351], [8.118, 7.806, 12.615], [0.984, 10.151, 13.006], [7.924, 3.319, 10.917], [9.674, 2.418, 14.656], [0.056, 8.493, 7.56], [9.87, 8.713, 6.107], [3.804, 0.204, 12.522], [7.759, 0.752, 14.048], [0.967, 9.119, 11.724], [4.992, 1.907, 16.523], [10.351, 4.84, 14.329], [0.831, 6.491, 12.343], [9.252, 5.818, 6.557], [8.962, 2.128, 7.042], [4.125, 9.175, 13.017], [9.049, 1.575, 13.428], [9.746, 4.379, 5.913], [3.961, 7.389, 9.27], [6.796, 8.162, 7.818], [7.65, 5.815, 6.962], [4.055, 0.388, 8.397], [0.745, 3.134, 7.819], [3.918, 0.077, 10.916], [5.266, 6.564, 22.056], [3.2, 3.285, 15.181], [5.39, 0.328, 18.138], [8.715, 5.604, 17.998], [5.265, 2.68, 23.529], [7.022, 8.21, 19.446], [3.516, 3.976, 23.159], [1.717, 0.177, 18.337], [1.766, 2.68, 23.532], [7.017, 9.227, 23.157], [0.016, 0.197, 21.771], [7.016, 2.726, 21.575], [8.705, 8.724, 13.884], [5.268, 7.932, 23.527], [5.266, 10.372, 23.581], [6.932, 9.595, 17.914], [3.514, 2.725, 21.574], [1.982, 5.693, 17.984], [3.516, 9.226, 23.157], [0.411, 9.236, 17.724], [7.014, 3.976, 23.159], [10.458, 2.792, 19.47], [5.288, 9.383, 19.715], [7.731, 4.14, 14.932], [3.516, 0.198, 21.767], [8.894, 9.307, 19.465], [8.764, 6.562, 22.057], [0.019, 7.977, 21.571], [8.897, 10.048, 16.107], [8.768, 1.562, 19.955], [0.016, 9.224, 23.158], [1.798, 1.551, 19.965], [3.517, 5.449, 21.77], [8.77, 6.821, 19.843], [7.17, 1.564, 18.007], [1.766, 6.562, 22.055], [10.498, 1.369, 18.018], [8.946, 4.077, 19.525], [2.786, 1.89, 17.696], [8.766, 7.931, 23.528], [8.766, 10.373, 23.586], [7.118, 2.994, 19.426], [1.599, 4.069, 19.246], [5.197, 4.035, 19.668], [0.017, 2.724, 21.577], [8.738, 0.217, 18.023], [0.092, 8.072, 19.455], [3.422, 2.966, 19.504], [3.552, 9.822, 17.88], [5.267, 1.313, 22.056], [3.517, 7.975, 21.572], [1.766, 5.122, 23.582], [5.266, 5.122, 23.584], [5.347, 5.498, 18.177], [1.766, 1.312, 22.059], [8.767, 2.682, 23.532], [6.896, 6.866, 17.951], [5.055, 1.541, 19.73], [8.762, 5.122, 23.585], [7.014, 5.448, 21.769], [1.891, 6.804, 19.864], [7.02, 7.977, 21.572], [1.766, 7.931, 23.526], [7.018, 0.2, 21.769], [1.767, 10.372, 23.584], [3.606, 8.264, 19.487], [0.015, 3.976, 23.161], [3.637, 6.885, 17.939], [5.264, 6.842, 19.935], [7.044, 4.367, 17.959], [8.768, 1.314, 22.06], [0.014, 5.448, 21.771], [6.464, 9.222, 15.226], [4.775, 6.896, 11.57], [1.984, 6.082, 15.96], [8.842, 6.681, 16.298], [3.854, 6.694, 15.826], [2.091, 4.957, 13.834], [5.031, 10.101, 14.605], [9.67, 4.108, 16.845], [6.858, 6.592, 15.225], [1.809, 9.338, 19.825], [0.168, 6.548, 18.06], [5.698, 3.019, 14.263], [9.464, 5.284, 12.59], [0.153, 7.832, 15.68], [3.606, 4.132, 17.694], [9.002, 6.066, 9.906]]}, "structure_after_r2SCAN": {"cell_angstrom": [10.5, 10.5, 29.0], "elements": "O O O O O O Si O O O O O Si Si O O Si O O Si O O Si Si O O O Si O Si Si O O O O O Si O O O Si O O Si Si Si O Si Si Si Si Si O O Si Si O O O O O Si O O Si O O O O O O O Hf O Hf Hf O Hf Hf Hf O Hf O O O O O O O Hf Hf O Hf Hf O O O O Hf O O O Hf O O O O Hf O O O O O Hf O O O Hf Hf Hf O Hf O O O Hf Hf O O O O O O O O O O Hf Hf O O O Hf O O O O O Li La Li O La O O La Li La O Li", "tags": "1101110100001111010000111111010101100110101000101111100111111001100000012111212122221221212121112122112121121112211121111222212211221222212111221111111111111111", "positions_angstrom": [[9.104, 4.314, 10.868], [1.13, 8.971, 14.285], [5.738, 10.232, 6.526], [4.234, 3.612, 12.548], [2.387, 0.404, 12.961], [4.718, 2.292, 10.143], [6.43, 6.566, 7.755], [10.256, 0.155, 12.62], [1.25, 0.537, 7.64], [0.655, 1.933, 5.519], [3.642, 8.702, 6.965], [6.142, 5.999, 9.276], [4.003, 1.94, 16.411], [4.77, 6.27, 10.132], [10.061, 1.322, 9.308], [5.202, 6.924, 14.201], [0.728, 7.141, 8.156], [2.208, 1.799, 9.723], [9.621, 7.134, 5.609], [8.644, 1.46, 8.494], [10.139, 5.967, 7.913], [3.02, 0.403, 5.846], [4.894, 3.594, 11.08], [8.147, 9.674, 14.951], [8.087, 6.144, 13.01], [8.391, 2.049, 12.037], [9.336, 7.83, 11.404], [9.653, 3.573, 14.948], [0.461, 9.756, 5.414], [5.253, 7.745, 12.834], [0.999, 1.764, 8.676], [4.173, 4.773, 10.198], [2.16, 6.698, 7.503], [0.742, 7.136, 9.77], [6.506, 3.694, 11.382], [4.944, 6.432, 7.04], [1.363, 0.512, 6.023], [7.775, 2.443, 9.446], [6.72, 8.306, 12.307], [7.773, 0.113, 8.268], [3.704, 1.113, 9.78], [8.379, 9.39, 6.097], [5.673, 4.598, 15.872], [7.14, 9.61, 7.154], [4.124, 10.233, 6.904], [3.674, 7.267, 7.675], [5.036, 0.919, 13.165], [10.28, 2.947, 6.504], [0.495, 7.531, 11.37], [8.2, 7.667, 12.576], [1.137, 9.84, 12.962], [8.01, 3.177, 10.896], [10.149, 2.24, 14.086], [0.056, 8.493, 7.56], [9.87, 8.713, 6.107], [3.909, 0.012, 12.507], [8.036, 0.57, 14.067], [1.298, 8.905, 11.623], [5.427, 1.24, 16.123], [10.538, 4.716, 14.201], [0.842, 6.329, 12.35], [9.252, 5.818, 6.557], [8.962, 2.128, 7.042], [4.245, 9.004, 13.022], [9.236, 1.256, 13.169], [9.746, 4.379, 5.913], [3.961, 7.389, 9.27], [6.796, 8.162, 7.818], [7.65, 5.815, 6.962], [4.055, 0.388, 8.397], [0.745, 3.134, 7.819], [3.858, -0.022, 10.891], [5.803, 5.543, 21.841], [3.333, 2.484, 15.09], [6.041, -0.757, 17.714], [9.174, 4.722, 17.775], [5.803, 1.659, 23.315], [7.58, 7.219, 19.272], [4.053, 2.955, 22.945], [2.242, -0.782, 18.104], [2.303, 1.659, 23.317], [7.554, 8.206, 22.942], [0.553, -0.824, 21.556], [7.553, 1.705, 21.36], [8.653, 8.425, 13.979], [5.806, 6.911, 23.312], [5.803, 9.351, 23.367], [7.652, 8.529, 17.722], [4.051, 1.704, 21.36], [2.458, 4.761, 17.782], [4.053, 8.205, 22.942], [0.755, 8.384, 17.55], [7.551, 2.955, 22.944], [11.022, 1.866, 19.295], [5.86, 8.391, 19.376], [8.08, 3.797, 14.705], [4.053, -0.823, 21.553], [9.434, 8.309, 19.451], [9.301, 5.541, 21.842], [0.557, 6.955, 21.356], [9.326, 9.787, 15.995], [9.294, 0.582, 19.75], [0.554, 8.203, 22.944], [2.363, 0.547, 19.759], [4.054, 4.428, 21.555], [9.269, 5.802, 19.638], [7.66, 0.559, 17.839], [2.303, 5.541, 21.84], [11.067, 0.489, 17.856], [9.463, 3.089, 19.206], [3.277, 0.936, 17.454], [9.304, 6.91, 23.313], [9.303, 9.352, 23.372], [7.612, 2.023, 19.182], [2.105, 3.099, 18.982], [5.729, 3.071, 19.477], [0.554, 1.703, 21.362], [9.356, -0.727, 17.997], [0.605, 7.116, 19.244], [4.017, 1.92, 19.281], [4.068, 8.862, 17.631], [5.804, 0.292, 21.842], [4.054, 6.954, 21.358], [2.303, 4.101, 23.368], [5.803, 4.101, 23.369], [5.821, 4.526, 17.96], [2.303, 0.291, 21.844], [9.304, 1.66, 23.317], [7.34, 5.887, 17.767], [5.534, 0.536, 19.378], [9.3, 4.101, 23.371], [7.552, 4.427, 21.555], [2.429, 5.805, 19.651], [7.557, 6.956, 21.357], [2.303, 6.909, 23.311], [7.556, -0.821, 21.554], [2.304, 9.35, 23.37], [4.142, 7.3, 19.257], [0.552, 2.955, 22.946], [4.135, 5.949, 17.711], [5.764, 5.835, 19.728], [7.513, 3.403, 17.71], [9.305, 0.292, 21.845], [0.551, 4.427, 21.557], [6.666, 9.351, 15.539], [4.789, 6.78, 11.625], [2.419, 5.233, 15.725], [9.279, 6.124, 16.249], [4.235, 5.922, 15.619], [2.184, 3.937, 13.761], [5.351, 10.288, 14.657], [10.112, 3.423, 16.487], [7.243, 6.235, 15.226], [2.332, 8.335, 19.564], [0.662, 5.601, 17.868], [6.02, 2.804, 14.176], [9.66, 5.195, 12.522], [0.609, 6.974, 15.275], [4.123, 3.215, 17.501], [9.597, 5.658, 9.818]]}, "run_times": ["melt and quench of 2 cells with the learned potential PET-MAD, 64 runs (160 atoms): 3,018 to 5,734 s each on 4 vCPUs (AMD EPYC, Intel Xeon).", "r²SCAN relaxation, 128 runs (160 atoms): 147 to 932 s each on 16 vCPUs (AMD EPYC, Intel Xeon).", "HSE06 single point, 4 runs (160 atoms): 391 to 880 s each on 16 vCPUs (AMD EPYC, Intel Xeon)."]}